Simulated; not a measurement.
{"formula": "SrCu6Si4", "space_group": "P-6m2", "property": "relaxed structure and formation energy", "method": {"name": "r²SCAN", "program": "dft", "known_error": "On alloys and other crystals with few anions or none in our tests, it missed measured formation enthalpies by 0.05 eV per atom and volumes by 1.5% on average. Its competing phases and elements may have used any of our builds. Put on one zero, their energies agreed within 0.13 meV per atom in nine of ten, but about one magnetic run in fifty ended in another state."}, "notes": ["A learned potential took the relaxation's first steps, and DFT finished it. No distortion of lower symmetry was looked for, except any that an order of spins or orbitals brings, so the crystal may be unstable against one.", "The hull is built from a list of measured and predicted phases of these elements, in the same method. Most of those were relaxed by a learned potential and then loosely by DFT, which in a few left the potential's cell as it was.", "In our tests the cohesive energies of 22 transition metals missed by 0.4 eV per atom on average, and a compound carries its elements' errors in proportion.", "The states at the Fermi level are averaged over about 0.1 eV.", "A label such as Cu1 counts that element's sites, in the structure's order.", "The formation energy is relative to fcc Sr (ferromagnetic in r²SCAN, unlike the real metal; the moments lower that metal by about 8 meV per Sr atom), fcc Cu and diamond Si.", "Our list of phases has no other structure of this formula, so none was compared."], "values": {"formation_energy_eV_per_atom": -0.124, "energy_above_hull_meV_per_atom": 129, "cohesive_energy_eV_per_atom": 4.11, "band_gap_eV": 0.0, "states_at_fermi_level_per_eV_per_atom": 0.32, "unenhanced_sommerfeld_coefficient_mJ_per_K2_per_mol_of_atoms": 0.75, "density_g_per_cm3": 6.12, "volume_Å3_per_atom": 14.33, "magnetic_order": "none", "dimensions_of_bonding": 3, "is_polar": false, "nearest_neighbours_Å": {"Cu–Si": 2.4, "Sr–Si": 3.11}, "neighbours": {"Sr": "6 Si at 3.11 Å and 12 Cu (6 at 3.15 and 6 at 3.42 Å)", "Cu1": "5 Si (1 at 2.40 and 4 at 2.49 Å), 6 Cu (2 at 2.64 and 4 at 2.88 Å) and 2 Sr at 3.42 Å", "Cu2": "4 Si (2 at 2.43 and 2 at 2.45 Å), 6 Cu (2 at 2.53 and 4 at 2.88 Å) and 2 Sr at 3.15 Å", "Si1": "9 Cu (3 at 2.40 and 6 at 2.45 Å)", "Si2": "6 Cu (2 at 2.43 and 4 at 2.49 Å), 2 Si at 2.64 Å and 2 Sr at 3.11 Å"}, "shortest_distances_of_other_pairs_Å": {"Sr–Sr": 3.95}, "lowest_mixture_of_other_formulas": [{"formula": "SrCu9Si4", "space_group": "I4/mcm", "share_of_atoms": 0.824, "formation_energy_eV_per_atom": -0.243, "structure_is_from": "the Materials Project"}, {"formula": "Sr2CuSi3", "space_group": "Fmmm", "share_of_atoms": 0.096, "formation_energy_eV_per_atom": -0.549, "structure_is_from": "OQMD"}, {"formula": "Si", "share_of_atoms": 0.08}], "energy_above_that_mixture_meV_per_atom": 129}, "structure": {"cell": {"a": 6.793, "c": 3.946}, "sites": [["Sr", "1a", 0, 0, 0], ["Cu", "3j", 0.5373, 0.4627, 0], ["Cu", "3k", 0.2092, 0.7908, 0.5], ["Si", "1c", "1/3", "2/3", 0], ["Si", "3k", 0.7962, 0.2038, 0.5]], "relaxed_in": "r²SCAN", "before_relaxation": {"source": "a calculated one from the Alexandria database", "space_group": "P-6m2", "cell": {"a": 6.842, "c": 3.986}, "sites": [["Sr", "1a", 0, 0, 0], ["Cu", "3j", 0.5367, 0.4633, 0], ["Cu", "3k", 0.2082, 0.7918, 0.5], ["Si", "1c", "1/3", "2/3", 0], ["Si", "3k", 0.7966, 0.2034, 0.5]]}}, "notes_on_the_results": {"notes": ["No lower state came from starting with parallel spins."]}, "run_times": {"relaxation_and_ground_state": ["The learned potential PET-MAD, first guess at the structure, which DFT may not use (11 atoms): 13 s on 4 vCPUs (AMD EPYC).", "r²SCAN single point, 5 runs (11 atoms): from 20 s (243 k-points, light settings) to 54 s (832 k-points) on 4 vCPUs (Intel Xeon), summing to 2.8 min.", "r²SCAN relaxation, 2 runs (11 atoms, 4 steps): 5 s (360 k-points) and 8 s (832 k-points) on 16 vCPUs (AMD EPYC).", "r²SCAN single point with band energies (11 atoms, 360 k-points, bands at 144 k-points): 21 s on 16 vCPUs (Intel Xeon).", "Together these used 21 vCPU-minutes."]}}